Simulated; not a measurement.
{"material": "amorphous Ge₂₃Si₁₆As₇Se₂₉.₇S₂₄.₃", "family": "chalcogenide glasses", "design": {"Ge": 23, "As": 7, "Sb": 0, "Si": 16, "Ga": 0, "chalcogens": {"Se": 55, "S": 45}}, "nominal_atomic_percent": {"Ge": 23, "Si": 16, "As": 7, "Se": 29.7, "S": 24.3}, "method": "A learned potential (a NEP fitted to r²SCAN-D3) cooled 16 melts of about 400 atoms from 1400 K at 0.5 K/ps in LAMMPS. The melts were cooled under 0.1 GPa, which was then released. The densities and neighbours are the potential's, at 300 K, over the 16 that stayed amorphous. The mean coordination counts an atom's neighbours, which lie within 1.18 times the sum of the covalent radii. The neighbours are counted in the same way. The rest are means over small cells, which the potential quenched faster. r²SCAN-D3 in the DFT code relaxed the atoms without spin, in a cell whose volume the potential had set, and HSE06 was run on the result. A gap lies between a cell's highest filled and lowest empty levels at Γ. The gap without tail states leaves about four orbitals per hundred atoms out of each band. The formation energy is from the elements' crystals, with no correction. The quench is many orders of magnitude faster than any real melt's, and the glass has no hydrogen or pores, so a deposited film may be denser or lighter. This composition may crystallise or unmix when it is really melted. In tests r²SCAN-D3 lowered the potential's resting cells by 20 to 75 meV/atom, so the potential's structures are approximate.", "check_against_measurements": {"summary": "This method's density was compared with 44 bulk chalcogenide glasses. It was 5% low on average and 12% low at worst, and a change between any two was off by 4.4% (root mean square). Between like glasses of one series it did no better than keeping the volume of an atom constant. The error follows the composition, for a reason that is unchecked. Ge–As–Se glasses with at most 25% Ge and at least 60% Se were 6 to 10% too light and GeS₂ 12%, while selenides with 33 to 40% Ge were within 2%, glasses with Ga within about 3%, and tellurides 0 to 5% too light. The number density is the same quantity over the known mean mass, so it has the same errors. No deposited film was compared, and nor was any gap, formation energy or coordination number.", "properties": {"density": {"bar": "met", "least_change_taken_as_resolved": "13%"}, "number density": {"bar": "met", "least_change_taken_as_resolved": "13%"}}}, "density_g_per_cm3": {"mean": 3.378, "standard_error": 0.011}, "atoms_per_nm3": {"mean": 35.258, "standard_error": 0.111}, "mean_coordination": {"mean": 2.834, "standard_error": 0.004}, "formation_energy_ev_per_atom": {"mean": -0.29, "standard_error": 0.004}, "r2scan_gap_ev": {"mean": 0.997, "standard_error": 0.105}, "r2scan_gap_without_tail_states_ev": {"mean": 1.959, "standard_error": 0.037}, "hse06_gap_ev": {"mean": 1.367, "standard_error": 0.111}, "hse06_gap_without_tail_states_ev": {"mean": 2.435, "standard_error": 0.039}, "each_glass_density_g_per_cm3": [3.365, 3.426, 3.446, 3.432, 3.317, 3.4, 3.374, 3.361, 3.417, 3.374, 3.317, 3.35, 3.312, 3.36, 3.412, 3.378], "neighbours": {"As": {"As": {"number": 1.062, "distance_angstrom": 2.497}, "Ge": {"number": 1.554, "distance_angstrom": 2.505}, "Si": {"number": 0.212, "distance_angstrom": 2.379}, "S": {"number": 0.049, "distance_angstrom": 2.262}, "Se": {"number": 0.223, "distance_angstrom": 2.432}}, "Ge": {"As": {"number": 0.473, "distance_angstrom": 2.505}, "Ge": {"number": 0.846, "distance_angstrom": 2.548}, "Si": {"number": 0.019, "distance_angstrom": 2.449}, "S": {"number": 0.628, "distance_angstrom": 2.342}, "Se": {"number": 1.603, "distance_angstrom": 2.479}}, "Si": {"As": {"number": 0.093, "distance_angstrom": 2.379}, "Ge": {"number": 0.027, "distance_angstrom": 2.449}, "Si": {"number": 0.021, "distance_angstrom": 2.525}, "S": {"number": 2.201, "distance_angstrom": 2.14}, "Se": {"number": 1.676, "distance_angstrom": 2.293}}, "S": {"As": {"number": 0.014, "distance_angstrom": 2.262}, "Ge": {"number": 0.595, "distance_angstrom": 2.342}, "Si": {"number": 1.45, "distance_angstrom": 2.14}}, "Se": {"As": {"number": 0.053, "distance_angstrom": 2.432}, "Ge": {"number": 1.241, "distance_angstrom": 2.479}, "Si": {"number": 0.903, "distance_angstrom": 2.293}}}, "small_cells": {"asked": 6, "relaxed": 6, "with_hse06": 6, "whose_relaxation_ended_early": 0, "with_crystalline_order": 0}, "run_times": ["a learned potential's quench at 0.5 K/ps in LAMMPS, 4 melts to a run, 4 runs (399 to 400 atoms): 4,728 to 6,853 s each on 4 vCPUs (AMD EPYC, Intel Xeon).", "a learned potential's quench of 6 small cells in LAMMPS (82 atoms): 358 s on 4 vCPUs (AMD EPYC).", "r²SCAN-D3 relaxation, 6 runs (77 to 83 atoms): 83 to 392 s each on 16 vCPUs (AMD EPYC, Intel Xeon).", "r²SCAN-D3 single point, 6 runs (77 to 83 atoms): 11 to 19 s each on 16 vCPUs (AMD EPYC, Intel Xeon).", "HSE06 single point, 6 runs (77 to 83 atoms): 22 to 50 s each on 16 vCPUs (AMD EPYC, Intel Xeon)."]}